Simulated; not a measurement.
{"formula": "KCaCeBr6", "space_group": "P-31c", "property": "electric field gradients and quadrupole couplings", "method": {"name": "r²SCAN+U (U = 1 eV on Ce)", "program": "dft", "known_error": "In our tests on 74 crystals, none a known magnet or with a U, 83 quadrupole couplings lay typically 10% from the measured ones, but small ones can be far off, and in four salts with nearly degenerate d orbitals Fe's Mössbauer splittings were mostly 1.6 to 3 times too large."}, "notes": ["The gradients are for atoms at rest. Vzz is the tensor's principal value of largest size. A coupling is the size of eQVzz/h, for the isotope's tabulated quadrupole moment Q (Stone, IAEA, INDC(NDS)-0833, 2021).", "Spin–orbit coupling is left out, which can move the gradients at and beside Ce. In our tests it moved some heavy elements' by next to nothing, and Bi's in Bi₂Se₃ by over half.", "The gradients are those of the magnetic state, whose order, uneven filling of the orbitals or slight distortion can give a site a gradient or an asymmetry that the structure's symmetry forbids. Where it makes a site's atoms differ, the largest is given. An NQR line leaves out the hyperfine field of that order, which would split it.", "The remaining notes are on the crystal's structure and ground state.", "In our tests on UO₂, CeO₂ and CeF₃, the gap in r²SCAN+U was about 1 to 3 eV too narrow (against the measured gaps in Chen and Kaltsoyannis, J. Phys. Chem. C 126, 11426, 2022; Lukens et al., Chemical Science, 2023; and Itoh et al., Journal of Luminescence, 2009).", "r²SCAN+U can choose the wrong magnetic order, or give one to a crystal that really has none."], "caution": "The crystal's structure or ground state is in some doubt; see the notes after the results.", "values": {"sites": {"K": {"Vzz_1e21_V_per_m2": 0.022, "asymmetry": 0.0, "isotope": "39K", "quadrupole_coupling_size_MHz": 0.032, "highest_NQR_line_MHz": 0.016}, "Ca": {"Vzz_1e21_V_per_m2": 0.125, "asymmetry": 0.0, "isotope": "43Ca", "quadrupole_coupling_size_MHz": 0.123, "highest_NQR_line_MHz": 0.026}, "Ce": {"Vzz_1e21_V_per_m2": null}, "Br": {"Vzz_1e21_V_per_m2": -7.42, "asymmetry": 0.26, "Vzz_axis": "at 84° to its shortest bond (to Ca)", "isotope": "79Br", "quadrupole_coupling_size_MHz": 55.4, "highest_NQR_line_MHz": 28.0}}}, "structure": {"cell": {"a": 7.546, "c": 13.989}, "sites": [["K", "2b", 0, 0, 0], ["Ca", "2c", "1/3", "2/3", 0.25], ["Ce", "2d", "2/3", "1/3", 0.25], ["Br", "12i", 0.0027, 0.366, 0.1325]], "relaxed_in": "r²SCAN+U (U = 1 eV on Ce)", "starting_structure": "a calculated one from the Alexandria database"}, "ground_state": {"method": "r²SCAN+U", "program": "dft", "energy_above_hull_meV_per_atom": 16, "magnetic_order": "ferromagnetic", "kind_of_order_is_decided_in_this_method": false}, "notes_on_the_results": {"notes": ["In 10²¹ V/m², Vzz comes out as +1.51 (asymmetry 0.00) at Ce. That isn't given as a value, since the f shell may be partly filled, and this calculation can't be relied on for which of its orbitals are filled.", "By Löwdin's projections, Br's p orbital along the axis of Vzz holds 1.89 electrons, and the two across it 1.81 each on average. These counts move charge from anions to cations, so they compare only between sites with like neighbours, and to about 0.03 electron. In our tests an imbalance of under 0.2 electron followed the gradient poorly.", "The remaining notes are on the crystal's structure and ground state.", "The magnetic order is undecided, since the lowest states are too close to rank with confidence. The spins lie 7.5 Å or more apart and hardly couple, so they would be paramagnetic at all but the lowest temperatures.", "The electrons with a U may settle in several states, and this is the lowest that a search found in this cell."]}, "run_times": {"this_property": ["r²SCAN+U single point with electric field gradients (18 atoms, 75 k-points, spin-polarised): 32 s on 16 vCPUs (Intel Xeon).", "r²SCAN+U single point (18 atoms, 75 k-points, spin-polarised): 42 s on 16 vCPUs (Intel Xeon).", "Together these used 20 vCPU-minutes."]}}